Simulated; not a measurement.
{"formula": "BiTiRuO6", "space_group": "P312", "property": "Raman spectrum", "method": {"name": "harmonic modes at Γ, from force constants by displacements in r²SCAN, and Born charges and Raman tensors by perturbation theory in PBEsol, with Placzek's formula for a powder's areas at 532 nm and 300 K, off resonance", "program": "The DFT code, with our own scripts for the modes, their symmetries and their areas", "known_error": "In our tests on 11 magnets with a gap, ten of them with a U, half of 62 measured Raman lines were met within 1.2%, and nine in ten within 3.8%."}, "notes": ["Strongest means of largest area. Widths aren't calculated, and a narrow line may stand taller.", "At third order the DFT code takes a magnet only in a GGA without a U, whose gap is usually far too narrow, and the response may then be several times too large. So the lines' areas, the permittivity and any longitudinal frequency are unsettled, and nothing that rests on them counts as a value.", "Only a few kinds of bond are examined in naming a mode's motion, so it may also stretch others.", "The magnetic order has less symmetry than the atoms, and the modes are averaged over its domains, so any splitting that it causes is left out.", "Polar modes are given at their transverse frequencies, with only the Raman area that is scattered within about 15 cm⁻¹ of those. Their longitudinal and oblique waves scatter at other frequencies, and are left out of the lines, the total and the shares.", "Scattering by magnons is left out.", "The vibrations are calculated without spin–orbit coupling, which can shift them with such heavy atoms.", "The remaining notes are on the crystal's structure and ground state.", "With spin–orbit coupling a gap in r²SCAN is usually too narrow, so it needn't be nearer the real one than the gap without.", "The magnetic orders were compared without spin–orbit coupling, which is strong on Ru, and can change which is lowest.", "r²SCAN can choose the wrong magnetic order, or give one to a crystal that really has none."], "caution": "Some of these results are doubtful; see the notes after them.", "structure": {"cell": {"a": 5.147, "c": 4.957}, "sites": [["Bi", "1a", 0, 0, 0], ["Ti", "1d", "1/3", "2/3", 0.5], ["Ru", "1f", "2/3", "1/3", 0.5], ["O", "6l", 0.3692, 0.0012, 0.2837]], "relaxed_in": "r²SCAN", "starting_structure": "a calculated one, made by putting other elements into a structure from the Materials Project or the Crystallography Open Database and relaxing it with the learned potential PET-OMat"}, "values": {"lines_allowed_by_symmetry": 11, "strongest_line_cm-1": null, "strongest_line_percent_of_area": null, "strongest_line_efficiency_1e-9_per_cm_per_sr": null, "total_efficiency_1e-9_per_cm_per_sr": null, "lines": [{"frequency_cm-1": 107, "symmetry": "E", "area_percent_of_strongest": null, "kinetic_energy_and_motion": "Bi 53%, O 24%, Ru 17%"}, {"frequency_cm-1": 222, "symmetry": "E", "area_percent_of_strongest": null, "kinetic_energy_and_motion": "O 88%"}, {"frequency_cm-1": 274, "symmetry": "E", "area_percent_of_strongest": null, "kinetic_energy_and_motion": "O 60%, Ti 35%"}, {"frequency_cm-1": 329, "symmetry": "E", "area_percent_of_strongest": null, "kinetic_energy_and_motion": "O 46%, Ti 35%, Ru 18%"}, {"frequency_cm-1": 337, "symmetry": "A1", "area_percent_of_strongest": null, "kinetic_energy_and_motion": "O 100%"}, {"frequency_cm-1": 390, "symmetry": "E", "area_percent_of_strongest": null, "kinetic_energy_and_motion": "O 71%, Ru 29%"}, {"frequency_cm-1": 432, "symmetry": "E", "area_percent_of_strongest": null, "kinetic_energy_and_motion": "O 100%; stretches Ti–O"}, {"frequency_cm-1": 501, "symmetry": "E", "area_percent_of_strongest": null, "kinetic_energy_and_motion": "O 100%; stretches Ru–O"}, {"frequency_cm-1": 600, "symmetry": "E", "area_percent_of_strongest": null, "kinetic_energy_and_motion": "O 90%; stretches Ru–O"}, {"frequency_cm-1": 652, "symmetry": "A1", "area_percent_of_strongest": null, "kinetic_energy_and_motion": "O 100%; stretches Ti–O"}, {"frequency_cm-1": 665, "symmetry": "A1", "area_percent_of_strongest": null, "kinetic_energy_and_motion": "O 100%; stretches Ru–O"}], "optical_modes_by_where_symmetry_allows_them": {"Raman": "3A1", "infrared": "5A2", "Raman and infrared": "8E"}, "mean_electronic_permittivity_in_PBEsol": null}, "ground_state": {"method": "r²SCAN", "program": "dft", "energy_above_hull_meV_per_atom": 0, "magnetic_order": "antiferromagnetic"}, "notes_on_the_results": {"notes": ["By the unsettled areas, the line of largest area, at 652 cm⁻¹ and of symmetry A1, has an efficiency of 39327 × 10⁻⁹ per cm and steradian, and 34% of the area of all the transverse lines. Together, they have 117390 × 10⁻⁹ per cm and steradian.", "In the vibration at 652 cm⁻¹, with the largest move of an atom taken as 0.1 Å, the first-order changes of length include +0.02 Å for Ru–O (1.95 Å long), +0.09 Å for Ti–O (1.96 Å long) and −0.08 Å for Bi–O (2.36 Å long).", "With a least direct gap of only 0.41 eV in PBEsol, the Raman strengths are rough, and in our test a gap of 1.2 eV gave ZnO the wrong strongest line. They grow fast as a gap narrows, so any error in the gap shows in them, and a laser of 2.33 eV that is near the real gap, or above it, gives other strengths, by resonance.", "A separate calculation of its harmonic spectrum, by frozen waves, found no imaginary mode at its own wavevectors.", "The remaining notes are on the crystal's structure and ground state.", "Without a U, the gap in r²SCAN of a compound with moments on an open d shell can be several times too narrow."]}, "run_times": {"this_property": ["r²SCAN finite-difference Γ-point phonons with their ground state (18 atoms, 180 k-points, spin-polarised): 10 min on 16 vCPUs (AMD EPYC).", "PBEsol single point, 2 runs (18 atoms, 45 k-points, spin-polarised): 14 to 23 s each on 4 vCPUs (Intel Xeon).", "PBEsol single point, 2 runs (18 atoms, 180 k-points, spin-polarised): 10 to 28 s each on 16 vCPUs.", "PBEsol DFPT Raman tensors and χ⁽²⁾ with their ground state (18 atoms, 80 k-points, 640-point k-mesh for the field's response in a reduced basis, spin-polarised): 78 min on 32 vCPUs (Intel Xeon).", "PBEsol DFPT permittivity and Born charges with their ground state (18 atoms, 180 k-points, further k-points of its own for the field's response, spin-polarised): 2.3 min on 16 vCPUs (Intel Xeon).", "PBEsol single point with band energies, 2 runs (18 atoms, 180 k-points, spin-polarised): 31 s (bands at 10 k-points) and 36 s (bands at 161 k-points) on 16 vCPUs (Intel Xeon).", "Together these used 46 vCPU-hours."]}}